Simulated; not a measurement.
{"material": "P-6m2 WC(10-10) on I4/mmm Gd₂BiO₂(103)", "family": "joints between two conductors", "design": {"substrate": "Gd2BiO2", "film": "WC", "fit": 1}, "method": "One abrupt interface between two stoichiometric slabs in vacuum, at 0 K, with the film strained to the substrate. Indices are on the axes of each space group's standard setting. Each crystal was relaxed beforehand in r²SCAN+rVV10 in VASP. The learned potential PET-MAD ranked its faces and endings, and with D3 chose the arrangement, and but for magnetic metals and some other magnets set the film's thinning and inner displacements and each slab's far face, which DFT holds as they are. r²SCAN+rVV10 in our DFT code (PAW, 480 eV, dipole correction) relaxed up to 6 Å on each side of the interface, and the same atoms of each slab alone, for up to three pairs of endings. The values are those of the pair with the highest work of separation less the cost of its two cuts, which is the potential's less what the bare slabs gain in DFT.", "check_against_measurements": {"summary": "The works were compared with published values for 30 pairs. The 6 pairs of solid elements, whose values rest on estimated surface energies, were 0.27 J/m² off (root mean square), but the 24 of a metal on a carbide, nitride or boride, mostly measured as liquid drops and then raised by 28% (the median by which the solid metals' calculated surface energies exceed their liquids' measured surface tensions), were 1.3 J/m² too high on average, and their differences hardly beat predicting none (1.15 against 1.26 J/m²). The work functions of 41 faces, nearly all of elements, were 0.31 eV off, and 0.11 eV too low on average. Works between other compounds, and the distance, are unchecked. About a fifth of the library was added after this comparison: most of its magnets, ordered alloys and semimetals, every crystal of over 24 atoms, and those with Pr, Nd or a noble gas.", "properties": {"work of separation": {"bar": "missed, with an error in a change of 1.18 J/m², against a bar of 0.45 and 1.44 for predicting no change", "least_change_taken_as_resolved": "1.45 J/m²"}, "contact potential": {"bar": "missed, with an error in a change of 0.41 eV, against a bar of 0.30 and 0.82 for predicting no change", "least_change_taken_as_resolved": "0.45 eV"}}}, "known_limit": "Where our DFT code holds a lanthanide's 4f shell in the core, it uses pslibrary's PAW files with an added f projector. That projector was set by agreement with VASP, so a repeat in VASP isn't wholly independent.", "warnings": ["The 4f electrons of Gd are held in the core, as for a trivalent atom, by pslibrary's PAW files with an added f projector that was set by agreement with VASP.", "Nothing tests how far the two crystals would react in time, or whether this interface could be grown. Other faces, endings or oxygen contents can give very different values."], "substrate": {"formula": "Gd2BiO2", "space_group": "I4/mmm", "lattice_lengths_A": [3.882, 3.882, 13.511], "face": "(103)", "cells_in_the_ending": 1, "outer_planes_before_relaxing": "O, Gd₂Bi at 0.7 Å, O at 1.5 Å, O at 2.9 Å", "on_the_relaxed_bare_face": "each element's outermost atom lies at a depth of 0.0 Å for O, 0.7 Å for Bi and 0.7 Å for Gd", "bare_work_function_eV": 3.63}, "film": {"formula": "WC", "space_group": "P-6m2", "lattice_lengths_A": [2.905, 2.905, 2.833], "face": "(10-10)", "cells_in_the_ending": 1, "outer_planes_before_relaxing": "C, W at 0.8 Å, C at 2.5 Å", "on_the_relaxed_bare_face": "each element's outermost atom lies at a depth of 0.0 Å for C and 0.6 Å for W", "note": "The lattice lengths are the unstrained crystal's, and the bare levels the strained film's.", "bare_work_function_eV": 5.31}, "fit": "12 cells of WC(10-10) on 3 of Gd₂BiO₂(103), with [1-21-2] along [3-3-1], in 103.9 Å² and 180 atoms; the film is strained by +2.8% and +2.3% in the plane and −1.5% along its normal", "values": {"work_of_separation_J_per_m2": 1.75, "shortest_distance_across_A": 1.48, "contact_potential_eV": 1.69}, "standard_errors": {}, "definitions": {"work_of_separation_J_per_m2": "The energy to part the interface into two relaxed slabs, with the film still strained.", "shortest_distance_across_A": "The shortest distance between an atom of the substrate and one of the film.", "contact_potential_eV": "The film's work function less the substrate's, on the bare faces that join."}, "search": ["the learned potential PET-MAD, with D3's dispersion, relaxed 32 placings, and has a work of separation of 1.50 J/m² for this one", "Gd₂BiO₂ ends, before relaxing and in one cell of its face, in O, Gd₂Bi at 0.7 Å, O at 1.5 Å, O at 2.9 Å", "WC ends, before relaxing and in one cell of its face, in C, W at 0.8 Å, C at 2.5 Å", "the potential has no spin, and was given Y in place of Gd"], "other_endings": [], "bonding": "shortest distance across 1.48 Å (C–O, the film's atom first); contacts within 1.17 times their covalent radii and 0.7 Å of both atoms' shortest: C–O 1.0 per nm² at 1.48 Å, C–Bi 2.9 per nm² at 2.32–2.34 Å, W–O 1.9 per nm² at 2.39–2.40 Å, C–Gd 7.7 per nm² at 2.42–2.95 Å", "structure": {"cell_A": [[-5.823, -8.919, 0.0], [5.823, -8.919, 0.0], [0.0, 0.0, 35.84]], "symbols": "O Gd Bi Gd O O Gd Bi Gd O O Gd Bi Gd O O Gd Bi Gd O O Gd Bi Gd O O Gd Bi Gd O O Gd Bi Gd O O Gd Bi Gd O O Gd Bi Gd O O Gd Bi Gd O O Gd Bi Gd O O Gd Bi Gd O W C W C W C W C W C W C W C W C W C W C W C W C W C W C W C W C W C W C W C W C W C W C W C W C W C W C W C W C W C W C W C W C W C W C W C W C W C W C W C W C W C W C W C W C W C W C W C W C W C W C W C W C W C W C W C W C W C W C W C W C", "substrate_atoms": 60, "positions_from_the_learned_potential_A": [[-1.94, -5.24, 6.78], [-1.94, -7.29, 7.62], [3.87, -10.38, 7.58], [-0.01, -4.43, 7.46], [-0.0, -6.47, 8.25], [-1.94, -7.63, 9.76], [-0.0, -0.84, 10.45], [-1.94, -3.87, 10.44], [-0.0, -6.82, 10.49], [3.88, -8.92, 11.16], [0.0, -1.26, 12.63], [-0.0, -3.39, 13.28], [-1.96, -6.44, 13.35], [3.87, -9.38, 13.33], [3.85, -11.48, 14.01], [0.0, -3.85, 15.37], [0.0, -5.99, 16.16], [-1.99, -8.96, 16.35], [-1.86, -3.02, 16.24], [-1.79, -5.07, 16.85], [1.94, -5.24, 6.78], [1.94, -7.29, 7.62], [-3.9, -10.38, 7.58], [-1.95, -13.34, 7.46], [3.88, -6.47, 8.25], [1.94, -7.63, 9.76], [-1.94, -9.76, 10.45], [1.94, -3.87, 10.44], [3.88, -6.82, 10.49], [-3.88, -8.92, 11.16], [-1.92, -10.2, 12.63], [-1.93, -12.32, 13.36], [1.96, -6.44, 13.35], [-3.87, -9.38, 13.33], [-3.85, -11.48, 14.01], [-1.92, -12.84, 15.54], [3.69, -6.01, 16.23], [2.0, -8.96, 16.36], [1.86, -3.02, 16.23], [1.8, -5.08, 16.85], [-0.0, -14.16, 6.78], [-0.0, -16.21, 7.62], [-0.01, -10.38, 7.58], [1.94, -13.34, 7.46], [-3.88, -6.47, 8.25], [-0.0, -16.55, 9.76], [1.94, -9.76, 10.45], [0.0, -12.79, 10.44], [-3.88, -6.82, 10.49], [-0.0, -8.92, 11.16], [1.92, -10.2, 12.63], [1.92, -12.32, 13.36], [0.0, -15.27, 13.32], [-0.0, -9.36, 13.32], [0.0, -11.45, 14.09], [1.92, -12.84, 15.54], [-3.69, -6.01, 16.23], [0.0, -17.77, 16.14], [-0.0, -12.06, 16.27], [0.0, -14.59, 17.0], [-4.37, -10.64, 29.06], [-2.92, -12.13, 28.39], [1.45, -3.21, 26.69], [-2.92, -10.64, 25.85], [-4.37, -10.64, 24.2], [-2.91, -12.13, 23.38], [1.45, -3.22, 21.69], [-2.92, -10.64, 20.92], [-4.37, -10.67, 19.22], [-2.88, -12.1, 18.57], [1.45, -4.7, 29.06], [2.91, -6.18, 28.39], [1.45, -6.18, 26.69], [2.91, -4.7, 25.85], [1.46, -4.7, 24.2], [2.91, -6.18, 23.38], [1.45, -6.18, 21.69], [2.89, -4.7, 20.9], [1.48, -4.74, 19.09], [3.04, -6.22, 18.65], [1.45, -7.67, 29.06], [2.91, -9.16, 28.39], [1.45, -9.16, 26.69], [2.91, -7.67, 25.85], [1.46, -7.67, 24.2], [2.91, -9.16, 23.38], [1.46, -9.15, 21.72], [2.92, -7.68, 20.91], [1.46, -7.69, 19.21], [2.93, -9.18, 18.52], [-1.46, -4.7, 29.06], [-0.0, -6.18, 28.39], [-1.46, -6.18, 26.69], [-0.0, -4.7, 25.85], [-1.46, -4.7, 24.2], [0.0, -6.18, 23.38], [-1.45, -6.18, 21.69], [0.0, -4.7, 20.82], [-1.46, -4.73, 19.09], [0.0, -6.27, 18.57], [-1.46, -7.67, 29.06], [-0.0, -9.16, 28.39], [-1.46, -9.16, 26.69], [-0.0, -7.67, 25.85], [-1.46, -7.67, 24.2], [0.0, -9.16, 23.38], [-1.46, -9.15, 21.72], [0.0, -7.69, 20.89], [-1.45, -7.68, 19.21], [0.0, -9.18, 18.58], [-1.46, -10.64, 29.06], [-0.0, -12.13, 28.39], [-1.46, -12.13, 26.69], [-0.0, -10.64, 25.85], [-1.46, -10.64, 24.2], [0.0, -12.13, 23.38], [-1.46, -12.12, 21.73], [0.0, -10.62, 20.93], [-1.45, -10.65, 19.24], [0.0, -12.12, 18.66], [-1.46, -13.62, 29.06], [-0.0, -15.1, 28.39], [-1.46, -15.1, 26.69], [-0.0, -13.61, 25.85], [-1.46, -13.62, 24.2], [0.0, -15.1, 23.38], [-1.45, -15.11, 21.72], [0.0, -13.62, 20.95], [-1.47, -13.56, 19.29], [0.01, -14.99, 18.42], [4.36, -7.67, 29.06], [-0.0, -0.24, 28.39], [4.37, -9.16, 26.69], [-0.0, -16.59, 25.85], [4.37, -7.67, 24.2], [0.0, -0.24, 23.38], [4.37, -9.16, 21.72], [0.0, -16.59, 20.89], [4.37, -7.67, 19.22], [0.01, -0.26, 18.47], [4.36, -10.64, 29.06], [-0.0, -3.21, 28.39], [-1.46, -3.21, 26.69], [-0.0, -1.72, 25.85], [4.37, -10.64, 24.2], [0.0, -3.21, 23.38], [-1.45, -3.22, 21.69], [0.0, -1.74, 20.89], [4.38, -10.67, 19.22], [0.0, -3.15, 18.41], [1.45, -10.64, 29.06], [2.91, -12.13, 28.39], [1.45, -12.13, 26.69], [2.91, -10.64, 25.85], [1.46, -10.64, 24.2], [2.91, -12.13, 23.38], [1.46, -12.12, 21.73], [2.92, -10.64, 20.92], [1.46, -10.65, 19.24], [2.88, -12.1, 18.58], [1.45, -13.62, 29.06], [-2.92, -6.18, 28.39], [1.45, -15.1, 26.69], [-2.92, -4.7, 25.85], [1.46, -13.62, 24.2], [-2.91, -6.18, 23.38], [1.45, -15.11, 21.72], [-2.89, -4.7, 20.9], [1.48, -13.56, 19.28], [-3.04, -6.22, 18.65], [-4.37, -7.67, 29.06], [-2.92, -9.16, 28.39], [-4.37, -9.16, 26.69], [-2.92, -7.67, 25.85], [-4.37, -7.67, 24.2], [-2.91, -9.16, 23.38], [-4.37, -9.16, 21.72], [-2.92, -7.68, 20.91], [-4.36, -7.67, 19.22], [-2.93, -9.18, 18.52]], "relaxed_positions_A": [[-1.94, -5.24, 6.78], [-1.94, -7.29, 7.62], [3.87, -10.38, 7.58], [-0.01, -4.43, 7.46], [-0.0, -6.47, 8.25], [-1.94, -7.63, 9.76], [-0.0, -0.84, 10.45], [-1.94, -3.87, 10.44], [-0.0, -6.82, 10.49], [3.88, -8.92, 11.16], [-0.0, -1.25, 12.65], [-0.0, -3.42, 13.3], [-1.96, -6.4, 13.33], [3.88, -9.35, 13.37], [3.85, -11.48, 14.05], [0.0, -3.9, 15.41], [0.0, -6.05, 16.2], [-2.05, -9.05, 16.51], [-1.88, -3.06, 16.28], [-1.81, -5.13, 16.91], [1.94, -5.24, 6.78], [1.94, -7.29, 7.62], [-3.9, -10.38, 7.58], [-1.95, -13.34, 7.46], [3.88, -6.47, 8.25], [1.94, -7.63, 9.76], [-1.94, -9.76, 10.45], [1.94, -3.87, 10.44], [3.88, -6.82, 10.49], [-3.88, -8.92, 11.16], [-1.93, -10.18, 12.66], [-1.92, -12.34, 13.37], [1.96, -6.4, 13.33], [-3.88, -9.34, 13.37], [-3.85, -11.48, 14.05], [-1.92, -12.89, 15.56], [3.69, -6.07, 16.25], [2.05, -9.05, 16.51], [1.88, -3.06, 16.28], [1.81, -5.12, 16.91], [-0.0, -14.16, 6.78], [-0.0, -16.21, 7.62], [-0.01, -10.38, 7.58], [1.94, -13.34, 7.46], [-3.88, -6.47, 8.25], [-0.0, -16.55, 9.76], [1.94, -9.76, 10.45], [0.0, -12.79, 10.44], [-3.88, -6.82, 10.49], [-0.0, -8.92, 11.16], [1.93, -10.18, 12.66], [1.92, -12.34, 13.37], [-0.0, -15.23, 13.29], [-0.0, -9.32, 13.35], [-0.0, -11.42, 14.13], [1.92, -12.89, 15.56], [-3.69, -6.07, 16.25], [0.0, -17.84, 16.27], [-0.0, -12.1, 16.32], [0.0, -14.57, 17.16], [-4.37, -10.62, 29.18], [-2.91, -12.11, 28.51], [1.46, -3.19, 26.81], [-2.91, -10.62, 25.97], [-4.37, -10.62, 24.32], [-2.91, -12.11, 23.5], [1.45, -3.19, 21.81], [-2.92, -10.62, 21.02], [-4.37, -10.66, 19.34], [-2.9, -12.08, 18.67], [1.45, -4.68, 29.18], [2.91, -6.16, 28.51], [1.46, -6.16, 26.81], [2.91, -4.68, 25.97], [1.46, -4.68, 24.32], [2.91, -6.16, 23.5], [1.45, -6.16, 21.82], [2.89, -4.68, 21.0], [1.47, -4.72, 19.24], [3.04, -6.2, 18.74], [1.45, -7.65, 29.18], [2.91, -9.14, 28.51], [1.46, -9.14, 26.81], [2.91, -7.65, 25.97], [1.46, -7.65, 24.32], [2.91, -9.14, 23.5], [1.46, -9.14, 21.84], [2.91, -7.65, 21.02], [1.46, -7.64, 19.35], [2.91, -9.14, 18.69], [-1.46, -4.68, 29.18], [-0.0, -6.16, 28.51], [-1.46, -6.16, 26.81], [-0.0, -4.68, 25.97], [-1.45, -4.68, 24.32], [0.0, -6.16, 23.5], [-1.45, -6.16, 21.82], [0.0, -4.68, 20.95], [-1.47, -4.72, 19.24], [0.0, -6.24, 18.67], [-1.46, -7.65, 29.18], [-0.0, -9.14, 28.51], [-1.46, -9.14, 26.81], [-0.0, -7.65, 25.97], [-1.45, -7.65, 24.32], [0.0, -9.14, 23.5], [-1.46, -9.14, 21.84], [0.0, -7.65, 21.02], [-1.46, -7.64, 19.35], [0.0, -9.15, 18.77], [-1.46, -10.62, 29.18], [-0.0, -12.11, 28.51], [-1.46, -12.11, 26.81], [-0.0, -10.62, 25.97], [-1.45, -10.62, 24.32], [0.0, -12.11, 23.5], [-1.46, -12.11, 21.84], [0.0, -10.62, 21.04], [-1.45, -10.63, 19.36], [0.0, -12.1, 18.74], [-1.46, -13.6, 29.18], [-0.0, -15.08, 28.51], [-1.46, -15.08, 26.81], [-0.0, -13.6, 25.97], [-1.45, -13.6, 24.32], [0.0, -15.08, 23.5], [-1.46, -15.08, 21.84], [0.0, -13.6, 21.05], [-1.46, -13.55, 19.4], [0.0, -14.97, 18.58], [4.37, -7.65, 29.18], [-0.0, -0.22, 28.51], [4.37, -9.14, 26.81], [-0.0, -16.57, 25.97], [4.37, -7.65, 24.32], [0.0, -0.22, 23.5], [4.37, -9.14, 21.83], [0.0, -16.56, 21.0], [4.36, -7.63, 19.36], [0.0, -0.19, 18.58], [4.37, -10.62, 29.18], [-0.0, -3.19, 28.51], [-1.46, -3.19, 26.81], [-0.0, -1.7, 25.97], [4.37, -10.62, 24.32], [0.0, -3.19, 23.5], [-1.45, -3.19, 21.81], [0.0, -1.71, 20.99], [4.37, -10.66, 19.34], [0.0, -3.16, 18.55], [1.45, -10.62, 29.18], [2.91, -12.11, 28.51], [1.46, -12.11, 26.81], [2.91, -10.62, 25.97], [1.46, -10.62, 24.32], [2.91, -12.11, 23.5], [1.46, -12.11, 21.84], [2.92, -10.62, 21.02], [1.46, -10.63, 19.36], [2.91, -12.08, 18.68], [1.45, -13.6, 29.18], [-2.91, -6.16, 28.51], [1.46, -15.08, 26.81], [-2.91, -4.68, 25.97], [1.46, -13.6, 24.32], [-2.91, -6.16, 23.5], [1.46, -15.08, 21.84], [-2.89, -4.68, 21.0], [1.47, -13.55, 19.4], [-3.04, -6.2, 18.74], [-4.37, -7.65, 29.18], [-2.91, -9.14, 28.51], [-4.37, -9.14, 26.81], [-2.91, -7.65, 25.97], [-4.37, -7.65, 24.32], [-2.91, -9.14, 23.5], [-4.37, -9.14, 21.83], [-2.91, -7.65, 21.02], [-4.36, -7.63, 19.36], [-2.91, -9.14, 18.69]], "largest_force_eV_per_A": 0.072}, "run_times": ["structure search with the learned potential PET-MAD and D3 (180 atoms): 205 s on 16 vCPUs (Intel Xeon).", "r²SCAN+rVV10 relaxation of a slab in our DFT code, 2 runs (60 to 180 atoms): 218 to 2,995 s each on 16 vCPUs (AMD EPYC, Intel Xeon).", "r²SCAN+rVV10 single point of a slab in our DFT code (180 atoms): 785 s on 60 vCPUs (Intel Xeon).", "r²SCAN+rVV10 single point of a slab in our DFT code (60 atoms): 395 s on 16 vCPUs (Intel Xeon).", "r²SCAN+rVV10 relaxation of a slab in our DFT code (120 atoms): 75 s on 16 vCPUs (AMD EPYC).", "r²SCAN+rVV10 single point of a slab in our DFT code (120 atoms): 204 s on 16 vCPUs (Intel Xeon)."]}